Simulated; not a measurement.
{"formula": "Sr2Mg4Zn3Al", "space_group": "P-4m2", "property": "relaxed structure and formation energy", "method": {"name": "r²SCAN", "program": "dft", "known_error": "On alloys and other crystals with few anions or none in our tests, it missed measured formation enthalpies by 0.05 eV per atom and volumes by 1.5% on average. Its competing phases and elements may have used any of our builds. Put on one zero, their energies agreed within 0.13 meV per atom in nine of ten, but about one magnetic run in fifty ended in another state."}, "notes": ["A learned potential took the relaxation's first steps, and DFT finished it. No distortion of lower symmetry was looked for, except any that an order of spins or orbitals brings, so the crystal may be unstable against one.", "The hull is built from a list of measured and predicted phases of these elements, in the same method. Most of those were relaxed by a learned potential and then loosely by DFT, which in a few left the potential's cell as it was.", "The states at the Fermi level are averaged over about 0.1 eV.", "A label such as Mg1 counts that element's sites, in the structure's order.", "Our list of phases has no other structure of this formula, so none was compared."], "structure": {"cell": {"a": 4.553, "c": 11.843}, "sites": [["Sr", "2g", 0, 0.5, 0.2545], ["Mg", "1a", 0, 0, 0], ["Mg", "1b", 0.5, 0.5, 0], ["Mg", "2g", 0, 0.5, 0.6321], ["Zn", "1c", 0.5, 0.5, 0.5], ["Zn", "2g", 0, 0.5, 0.8609], ["Al", "1d", 0, 0, 0.5]], "relaxed_in": "r²SCAN", "before_relaxation": {"source": "a calculated one from the Alexandria database", "space_group": "P-4m2", "cell": {"a": 4.529, "c": 12.138}, "sites": [["Sr", "2g", 0, 0.5, 0.2541], ["Mg", "1a", 0, 0, 0], ["Mg", "1b", 0.5, 0.5, 0], ["Mg", "2g", 0, 0.5, 0.6331], ["Zn", "1c", 0.5, 0.5, 0.5], ["Zn", "2g", 0, 0.5, 0.8587], ["Al", "1d", 0, 0, 0.5]]}}, "values": {"formation_energy_eV_per_atom": -0.099, "energy_above_hull_meV_per_atom": 93, "cohesive_energy_eV_per_atom": 1.94, "band_gap_eV": 0.0, "states_at_fermi_level_per_eV_per_atom": 0.56, "unenhanced_sommerfeld_coefficient_mJ_per_K2_per_mol_of_atoms": 1.33, "density_g_per_cm3": 3.35, "volume_Å3_per_atom": 24.55, "magnetic_order": "none", "dimensions_of_bonding": 3, "is_polar": false, "nearest_neighbours_Å": {"Mg–Zn": 2.71, "Mg–Al": 2.76, "Sr–Mg": 3.49}, "neighbours": {"Sr": "8 Mg (4 at 3.49 and 4 at 3.78 Å), 6 Zn (4 at 3.50 and 2 at 3.69 Å) and 2 Al at 3.69 Å", "Mg1 and Mg2": "4 Zn at 2.81 Å, 4 Mg at 3.22 Å and 4 Sr at 3.78 Å [distorted cuboctahedron]", "Mg3": "3 Zn (1 at 2.71 and 2 at 2.76 Å), 2 Al at 2.76 Å and 4 Sr at 3.49 Å", "Zn1": "4 Mg at 2.76 Å, 4 Al at 3.22 Å and 4 Sr at 3.69 Å [distorted cuboctahedron]", "Zn2": "5 Mg (1 at 2.71 and 4 at 2.81 Å) and 4 Sr at 3.50 Å", "Al": "4 Mg at 2.76 Å, 4 Zn at 3.22 Å and 4 Sr at 3.69 Å [distorted cuboctahedron]"}, "lowest_mixture_of_other_formulas": [{"formula": "SrMg2Zn", "space_group": "Cmcm", "share_of_atoms": 0.503, "formation_energy_eV_per_atom": -0.156, "structure_is_from": "Alexandria"}, {"formula": "SrZn2Al2", "space_group": "I4/mmm", "share_of_atoms": 0.25, "formation_energy_eV_per_atom": -0.329, "structure_is_by_analogy": true}, {"formula": "SrMg9Zn2", "space_group": "I4_1/amd", "share_of_atoms": 0.186, "formation_energy_eV_per_atom": -0.096, "structure_is_from": "Alexandria"}, {"formula": "SrMgZn5", "space_group": "Pnma", "share_of_atoms": 0.06, "formation_energy_eV_per_atom": -0.232, "structure_is_by_analogy": true}], "energy_above_that_mixture_meV_per_atom": 93}, "notes_on_the_results": {"notes": ["The formation energy is relative to fcc Sr (ferromagnetic in r²SCAN, unlike the real metal; the moments lower that metal by about 8 meV per Sr atom), hcp Mg, hcp Zn and fcc Al.", "No lower state came from starting with parallel spins."]}, "run_times": {"relaxation_and_ground_state": ["The learned potential PET-MAD, first guess at the structure, which DFT may not use (10 atoms): 11 s on 4 vCPUs (AMD EPYC).", "r²SCAN single point, 5 runs (10 atoms): from 13 s (384 k-points) to 38 s (128 k-points, spin-polarised, light settings) on 4 vCPUs, summing to 2.0 min.", "r²SCAN relaxation (10 atoms, 144 k-points, 8 steps): 22 s on 4 vCPUs (AMD EPYC).", "r²SCAN single point with band energies (10 atoms, 196 k-points, bands at 93 k-points): 9 s on 16 vCPUs (AMD EPYC).", "Together these used 13 vCPU-minutes."]}}